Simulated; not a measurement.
{"formula": "Pd6InAs", "space_group": "P4/mmm", "property": "Bader charges", "method": {"name": "r²SCAN, with Bader's analysis of the density", "program": "our DFT code", "known_error": "In our tests on over 100 crystals, our DFT code's and VASP's mean charges of an element differed by 0.01 e in the median, and by about 0.3 e at most, in perchlorates, where our DFT code's match a calculation with all the electrons."}, "notes": ["Sites are numbered by element in the order of the structure's list, and are given only where an element's atoms differ by 0.05 e or more.", "A Bader charge is not an oxidation state: in a salt it's usually smaller, and in an alloy it also counts how the atoms share the space.", "Our own script averages the atoms' charges, and gives any maximum of the density on a bond between two like atoms of a non-metal or metalloid to those atoms.", "Electrons between the atoms, as in an electride, count as an atom's unless the density has a maximum there."], "structure": {"cell": {"a": 3.951, "c": 7.943}, "sites": [["Pd", "1a", 0, 0, 0], ["Pd", "1b", 0, 0, 0.5], ["Pd", "4i", 0, 0.5, 0.2584], ["In", "1c", 0.5, 0.5, 0], ["As", "1d", 0.5, 0.5, 0.5]], "relaxed_in": "r²SCAN", "starting_structure": "a calculated one from the Alexandria database"}, "values": {"mean_charges_e": {"Pd": -0.17, "In": 0.84, "As": 0.2}, "charges_of_unlike_sites_e": {"Pd1": -0.29, "Pd2": -0.07, "Pd3": -0.17}, "mean_basin_volumes_Å3": {"Pd": 15.7, "In": 14.6, "As": 15.2}}, "ground_state": {"method": "r²SCAN", "program": "our DFT code", "energy_above_hull_meV_per_atom": 107, "magnetic_order": "none"}, "run_times": {"this_property": ["Our DFT code, r²SCAN single point with Bader charges (8 atoms, 810 k-points): 43 s on 4 vCPUs (Intel Xeon)."]}}